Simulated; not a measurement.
{"material": "Ir₂Si on GaSb(001)", "family": "metallic compounds on III–V and II–VI semiconductors", "design": {"semiconductor": "GaSb", "face": "(001)", "contact": "Ir2Si"}, "name": "Ir₂Si on GaSb(001)", "semiconductor": "GaSb", "semiconductor_face": "(001)", "contact": "Ir2Si", "contact_structure": "Co₂Si type", "contact_space_group": "Pnma", "spin": "none, so any magnetic order is left out", "terminating_element": null, "segregated_element": null, "method": "Periodic cells of alternating semiconductor and contact, each with two interfaces and its own orientation of the contact, which takes the strain. The learned potential PET-MAD chose each cell's endings and arrangement. Our DFT code then relaxed all but the semiconductor's middle in r²SCAN (PAW, 480 eV). A barrier joins r²SCAN's Fermi level to the bulk's HSE06 band edges through the electrostatic potential in that middle, with spin–orbit coupling in the valence edge. It and the interface energy are means of the cell's two interfaces. The interface energy is against the bulk semiconductor and the strained contact, whose strain energy is the learned potential's, at the chemical potentials given, which are in the middle of any range that is left free, and against the pure element for any added atoms. That with no reservoir has each cell at the potentials that favour it least, of those that the two crystals allow. A relaxation has settled once its forces are under 0.12 eV/Å and the next step promises under 0.03 eV, or once they are under 0.35 eV/Å and two steps have gained under 0.03 eV.", "check_against_measurements": {"summary": "This method failed its comparison with measurements on such contacts. Against 47 published barriers of cleanly laid contacts on III–V crystals, nearly all pure metals and two on an antimony-covered face, it was 0.30 eV off (root mean square), and 0.19 eV too low on average. The difference between two contacts on one crystal was 0.22 eV off, which is worse than the 0.17 eV of predicting none, though the difference between two semiconductors under one metal did beat that. These compounds, the ordered alloys and interface energies are unchecked. So these values are this method's, and aren't known to be a real contact's.", "properties": {}}, "notes": ["every interface is clean and at 0 K; the search lets the outer 3 to 4 Å of each crystal mix, which for a reactive metal can take up most or all of the contact, as that may be only 11 Å thick", "the search is short and can miss the lowest arrangement, and the barriers have no image lowering or band bending", "the k-mesh is shifted to leave out the zone's centre, so states at a band's very edge aren't sampled; a negative barrier means that the Fermi level lies in the band, and its size is rough", "VASP supplied the band edges' small steps from the k-mesh to the true extrema, and the spin–orbit shift"], "caution": "Some of these results are doubtful; see the notes after them.", "electron_barrier_eV": 0.32, "hole_barrier_eV": 0.22, "hse06_band_gap_eV": 0.54, "interface_energy_J_per_m2": 0.71, "interface_energy_with_no_reservoir_J_per_m2": 0.92, "values_are": "means over the cells", "cells_without_a_result": 0, "barrier_standard_error_eV": 0.14, "barrier_standard_error_is": "from the 0.14 eV by which such a contact's cells usually scatter", "chemical_potentials_against_the_elements_eV": {"Ga": -0.23, "Sb": -0.23, "Ir": -0.37, "Si": -0.74}, "cells": [{"contact_face": "(101)", "contact_strains_percent": [6.7, -5.0], "area_angstrom2": 112.8, "formula": "Ga56Ir67Sb48Si35", "electron_barrier_eV": 0.32, "hole_barrier_eV": 0.22, "interface_energy_J_per_m2": 0.71, "rough_electron_barriers_at_the_semiconductors_upper_and_lower_faces_from_the_field_in_its_middle_eV": [0.26, 0.38], "k_mesh": [4, 2, 1], "largest_force_eV_per_angstrom": 0.095, "relaxation_settled": true, "thickest_mixed_layer_angstrom": 2.5, "contact_atoms": 102, "contact_atoms_over_3.6_angstrom_from_the_semiconductors": 53, "structure_from_the_learned_potential": {"lattice_angstrom": [[4.336, 8.672, 0.0], [-8.672, 8.672, 0.0], [3.193, 1.547, 38.273]], "species": ["Si", "Si", "Si", "Ir", "Ir", "Ir", "Ir", "Ir", "Ir", "Ir", "Ir", "Si", "Si", "Si", "Si", "Ir", "Si", "Si", "Ir", "Ir", "Ir", "Ir", "Ir", "Ir", "Si", "Ir", "Si", "Si", "Ir", "Ir", "Ir", "Ga", "Ga", "Ga", "Ga", "Ga", "Ir", "Ga", "Ga", "Ir", "Sb", "Sb", "Sb", "Sb", "Sb", "Sb", "Ga", "Ga", "Ga", "Ga", "Ga", "Ga", "Sb", "Sb", "Sb", "Sb", "Sb", "Sb", "Ga", "Ga", "Ga", "Ga", "Ga", "Ga", "Sb", "Sb", "Sb", "Sb", "Sb", "Sb", "Ga", "Ga", "Ga", "Ga", "Ga", "Ga", "Sb", "Sb", "Sb", "Sb", "Sb", "Sb", "Ga", "Ga", "Ga", "Ga", "Ga", "Ga", "Sb", "Sb", "Sb", "Sb", "Sb", "Sb", "Ga", "Ga", "Ga", "Ga", "Ga", "Ga", "Sb", "Sb", "Sb", "Sb", "Sb", "Sb", "Ga", "Ga", "Ga", "Ga", "Ga", "Ga", "Sb", "Sb", "Sb", "Sb", "Sb", "Sb", "Ga", "Sb", "Sb", "Ga", "Ga", "Ga", "Sb", "Sb", "Sb", "Ga", "Ga", "Sb", "Ga", "Ga", "Ir", "Ir", "Ir", "Ga", "Ga", "Ir", "Ir", "Ga", "Ir", "Si", "Ga", "Si", "Si", "Ir", "Ir", "Si", "Ir", "Si", "Ga", "Ir", "Ir", "Si", "Si", "Ir", "Ir", "Si", "Ir", "Ir", "Ir", "Si", "Si", "Si", "Ir", "Ir", "Ir", "Ir", "Ir", "Ir", "Si", "Si", "Si", "Ir", "Ir", "Ir", "Ir", "Ir", "Ir", "Ir", "Ir", "Ir", "Si", "Si", "Si", "Si", "Si", "Si", "Ir", "Ir", "Ir", "Ir", "Ir", "Ir", "Ir", "Ir", "Ir", "Si", "Si", "Si", "Ir", "Ir", "Ir", "Ir", "Ir", "Ir"], "cartesian_positions_angstrom": [[-2.057, 11.597, -16.05], [0.856, 8.826, -15.921], [-4.848, 14.551, -15.567], [0.256, 11.152, -15.878], [-2.458, 13.972, -15.803], [3.208, 8.163, -15.458], [-0.702, 2.159, -15.445], [-6.749, 8.033, -15.469], [-4.528, 12.175, -15.271], [-3.97, 5.164, -15.341], [1.146, 6.145, -15.23], [-2.168, 6.798, -15.131], [1.034, 3.776, -15.267], [-4.984, 9.536, -14.875], [-2.393, 3.543, -14.31], [-2.746, 10.17, -14.263], [-8.077, 9.445, -13.976], [-5.794, 6.356, -13.889], [-0.579, 8.097, -13.884], [1.614, 9.88, -13.833], [-1.336, 12.532, -13.71], [-3.712, 7.528, -13.506], [-6.395, 11.177, -13.574], [-5.43, 14.037, -13.302], [1.609, 7.377, -13.328], [-1.392, 5.407, -13.131], [-3.668, 12.421, -13.064], [-0.556, 10.372, -12.939], [-0.58, 2.581, -12.668], [-6.447, 8.281, -12.662], [3.497, 8.285, -12.475], [-3.914, 5.29, -12.426], [-4.394, 9.712, -12.218], [0.937, 4.666, -12.728], [-3.552, 15.052, -11.93], [-1.851, 7.524, -11.81], [-2.404, 11.054, -11.605], [1.735, 10.345, -11.361], [-7.192, 11.003, -11.177], [0.014, 12.209, -10.83], [-1.68, 4.196, -10.737], [-2.445, 13.228, -10.141], [2.334, 8.089, -9.993], [-6.514, 8.724, -9.997], [-2.116, 9.119, -9.81], [2.224, 4.747, -10.052], [-0.022, 12.975, -8.545], [0.075, 4.394, -8.539], [0.12, 8.678, -8.454], [-4.345, 8.665, -8.452], [-8.659, 8.641, -8.404], [-4.397, 13.014, -8.358], [-0.01, 2.208, -6.962], [-0.032, 6.501, -6.921], [0.037, 10.857, -6.906], [-4.322, 6.462, -6.965], [-4.355, 10.823, -6.887], [-4.32, 15.18, -6.842], [-2.168, 15.176, -5.366], [-6.504, 10.84, -5.366], [2.168, 6.504, -5.366], [2.168, 10.84, -5.366], [-2.168, 6.504, -5.366], [-2.168, 10.84, -5.366], [-6.504, 8.672, -3.833], [-6.504, 13.008, -3.833], [2.168, 8.672, -3.833], [-2.168, 4.336, -3.833], [-2.168, 8.672, -3.833], [-2.168, 13.008, -3.833], [0.0, 13.008, -2.3], [-4.336, 8.672, -2.3], [-4.336, 13.008, -2.3], [4.336, 8.672, -2.3], [0.0, 4.336, -2.3], [0.0, 8.672, -2.3], [-4.336, 6.504, -0.766], [-4.336, 10.84, -0.766], [-4.336, 15.176, -0.766], [0.0, 2.168, -0.766], [0.0, 6.504, -0.766], [0.0, 10.84, -0.766], [2.168, 10.84, 0.766], [-2.168, 6.504, 0.766], [-2.168, 10.84, 0.766], [-2.168, 15.176, 0.766], [-6.504, 10.84, 0.766], [2.168, 6.504, 0.766], [-2.168, 4.336, 2.3], [-2.168, 8.672, 2.3], [-2.168, 13.008, 2.3], [-6.504, 8.672, 2.3], [-6.504, 13.008, 2.3], [2.168, 8.672, 2.3], [4.336, 8.672, 3.833], [0.0, 4.336, 3.833], [0.0, 8.672, 3.833], [0.0, 13.008, 3.833], [-4.336, 8.672, 3.833], [-4.336, 13.008, 3.833], [0.0, 2.168, 5.366], [0.0, 6.504, 5.366], [0.0, 10.84, 5.366], [-4.336, 6.504, 5.366], [-4.336, 10.84, 5.366], [-4.336, 15.176, 5.366], [-2.184, 15.113, 6.833], [-6.468, 10.875, 6.889], [2.146, 6.608, 6.884], [2.165, 10.832, 6.955], [-2.138, 6.463, 6.908], [-2.194, 10.791, 6.961], [2.089, 4.43, 8.362], [-6.546, 8.609, 8.307], [-2.275, 13.031, 8.473], [-2.07, 8.571, 8.528], [2.237, 8.688, 8.567], [-2.218, 4.337, 8.525], [-4.448, 4.956, 9.89], [-4.421, 7.677, 10.004], [-4.512, 14.091, 10.146], [0.09, 8.669, 10.231], [-0.013, 4.133, 10.014], [-4.178, 16.92, 10.096], [-5.01, 10.896, 11.259], [-1.712, 10.894, 11.577], [0.969, 6.22, 11.734], [0.978, 2.996, 11.99], [-4.737, 4.523, 12.325], [2.446, 10.447, 12.304], [-2.247, 7.964, 12.542], [-7.189, 8.96, 12.218], [-4.637, 8.558, 12.456], [-5.58, 13.246, 12.52], [0.037, 8.871, 12.711], [-1.173, 5.044, 13.123], [-4.723, 15.399, 13.206], [-3.54, 11.14, 13.566], [-3.382, 6.03, 13.62], [-5.888, 6.955, 13.766], [-0.265, 2.986, 14.21], [1.802, 7.944, 14.184], [-0.817, 10.77, 14.219], [-3.992, 13.287, 14.352], [-0.719, 7.448, 14.622], [3.989, 8.972, 13.925], [1.004, 5.657, 14.497], [-6.554, 12.143, 14.48], [-1.55, 13.204, 14.72], [-4.115, 9.128, 14.709], [-2.909, 3.969, 14.992], [1.595, 10.206, 14.873], [-3.384, 15.439, 15.423], [-7.294, 9.197, 15.539], [-4.275, 6.148, 15.784], [-5.457, 10.685, 15.941], [-2.594, 7.804, 15.964], [-0.387, 4.459, 16.119], [-2.344, 10.624, 16.196], [-5.292, 13.436, 16.347], [0.899, 7.8, 16.43], [3.131, 7.135, 16.642], [-2.931, 12.909, 16.684], [0.036, 10.095, 16.658], [-5.447, 8.028, 16.766], [0.521, 2.328, 16.841], [-2.412, 5.295, 17.136], [-8.136, 8.31, 17.727], [-2.306, 2.589, 17.377], [-5.386, 5.365, 17.666], [-6.571, 12.37, 18.111], [-0.535, 6.565, 18.0], [-3.729, 9.47, 17.818], [1.824, 6.106, 18.443], [-1.243, 8.8, 18.196], [-4.196, 11.758, 18.388], [-3.805, 14.41, 18.494], [1.994, 8.824, 18.71], [-1.032, 11.426, 18.533], [-0.288, 4.23, 18.636], [-3.487, 7.254, 18.652], [-6.26, 10.029, 18.676], [-0.414, 1.565, 18.877], [-3.518, 4.159, 18.91], [-6.265, 7.274, 18.951], [-5.32, 15.804, 20.072], [0.316, 9.958, 19.983], [-2.443, 12.848, 19.842], [-5.514, 13.324, 20.337], [0.124, 7.384, 20.248], [-2.839, 10.098, 20.11], [-2.053, 2.713, 20.214], [-4.838, 5.675, 20.353], [-7.867, 8.748, 20.5], [1.065, 2.794, 20.603], [-2.024, 5.492, 20.324], [-5.068, 8.453, 20.68], [0.542, 5.111, 20.804], [-2.371, 7.844, 20.705], [-5.233, 10.832, 20.832], [2.456, 8.953, 21.399], [-0.588, 11.809, 21.274], [-3.092, 14.819, 21.152], [2.025, 6.36, 22.256], [-0.904, 9.238, 21.953], [-3.442, 12.125, 21.871]]}, "structure_relaxed_in_r2scan": {"lattice_angstrom": [[4.336, 8.672, 0.0], [-8.672, 8.672, 0.0], [3.247, 1.41, 38.253]], "species": ["Si", "Si", "Si", "Ir", "Ir", "Ir", "Ir", "Ir", "Ir", "Ir", "Ir", "Si", "Si", "Si", "Si", "Ir", "Si", "Si", "Ir", "Ir", "Ir", "Ir", "Ir", "Ir", "Si", "Ir", "Si", "Si", "Ir", "Ir", "Ir", "Ga", "Ga", "Ga", "Ga", "Ga", "Ir", "Ga", "Ga", "Ir", "Sb", "Sb", "Sb", "Sb", "Sb", "Sb", "Ga", "Ga", "Ga", "Ga", "Ga", "Ga", "Sb", "Sb", "Sb", "Sb", "Sb", "Sb", "Ga", "Ga", "Ga", "Ga", "Ga", "Ga", "Sb", "Sb", "Sb", "Sb", "Sb", "Sb", "Ga", "Ga", "Ga", "Ga", "Ga", "Ga", "Sb", "Sb", "Sb", "Sb", "Sb", "Sb", "Ga", "Ga", "Ga", "Ga", "Ga", "Ga", "Sb", "Sb", "Sb", "Sb", "Sb", "Sb", "Ga", "Ga", "Ga", "Ga", "Ga", "Ga", "Sb", "Sb", "Sb", "Sb", "Sb", "Sb", "Ga", "Ga", "Ga", "Ga", "Ga", "Ga", "Sb", "Sb", "Sb", "Sb", "Sb", "Sb", "Ga", "Sb", "Sb", "Ga", "Ga", "Ga", "Sb", "Sb", "Sb", "Ga", "Ga", "Sb", "Ga", "Ga", "Ir", "Ir", "Ir", "Ga", "Ga", "Ir", "Ir", "Ga", "Ir", "Si", "Ga", "Si", "Si", "Ir", "Ir", "Si", "Ir", "Si", "Ga", "Ir", "Ir", "Si", "Si", "Ir", "Ir", "Si", "Ir", "Ir", "Ir", "Si", "Si", "Si", "Ir", "Ir", "Ir", "Ir", "Ir", "Ir", "Si", "Si", "Si", "Ir", "Ir", "Ir", "Ir", "Ir", "Ir", "Ir", "Ir", "Ir", "Si", "Si", "Si", "Si", "Si", "Si", "Ir", "Ir", "Ir", "Ir", "Ir", "Ir", "Ir", "Ir", "Ir", "Si", "Si", "Si", "Ir", "Ir", "Ir", "Ir", "Ir", "Ir"], "cartesian_positions_angstrom": [[-2.095, 11.68, -16.05], [0.836, 8.837, -15.938], [-4.751, 14.645, -15.371], [0.203, 11.164, -15.876], [-2.427, 14.082, -15.82], [3.266, 8.227, -15.43], [-0.624, 2.216, -15.427], [-6.694, 8.116, -15.498], [-4.463, 12.226, -15.258], [-3.956, 5.164, -15.412], [1.23, 6.232, -15.19], [-2.182, 6.795, -15.024], [1.104, 3.876, -15.361], [-5.007, 9.67, -14.951], [-2.389, 3.55, -14.343], [-2.739, 10.033, -14.351], [-8.049, 9.46, -13.948], [-5.822, 6.341, -13.858], [-0.577, 8.085, -13.804], [1.587, 9.91, -13.894], [-1.372, 12.506, -13.761], [-3.726, 7.434, -13.376], [-6.381, 11.22, -13.585], [-5.422, 14.084, -13.178], [1.651, 7.457, -13.281], [-1.43, 5.38, -13.085], [-3.744, 12.382, -13.019], [-0.56, 10.369, -12.92], [-0.578, 2.608, -12.639], [-6.44, 8.289, -12.661], [3.494, 8.403, -12.393], [-4.007, 5.216, -12.362], [-4.387, 9.711, -12.282], [0.91, 4.694, -12.782], [-3.542, 15.097, -11.877], [-1.84, 7.463, -11.72], [-2.425, 11.046, -11.639], [1.757, 10.297, -11.406], [-7.177, 11.016, -11.205], [0.045, 12.09, -10.784], [-1.7, 4.168, -10.697], [-2.428, 13.214, -10.147], [2.313, 7.975, -9.938], [-6.515, 8.779, -9.979], [-2.122, 9.136, -9.809], [2.235, 4.757, -10.034], [-0.046, 12.964, -8.536], [0.073, 4.403, -8.524], [0.108, 8.72, -8.444], [-4.332, 8.666, -8.446], [-8.665, 8.598, -8.386], [-4.35, 12.99, -8.354], [-0.009, 2.192, -6.962], [-0.025, 6.528, -6.912], [0.036, 10.864, -6.881], [-4.326, 6.465, -6.958], [-4.358, 10.807, -6.877], [-4.321, 15.151, -6.826], [-2.168, 15.176, -5.366], [-6.504, 10.84, -5.366], [2.168, 6.504, -5.366], [2.168, 10.84, -5.366], [-2.168, 6.504, -5.366], [-2.168, 10.84, -5.366], [-6.504, 8.672, -3.833], [-6.504, 13.008, -3.833], [2.168, 8.672, -3.833], [-2.168, 4.336, -3.833], [-2.168, 8.672, -3.833], [-2.168, 13.008, -3.833], [0.0, 13.008, -2.3], [-4.336, 8.672, -2.3], [-4.336, 13.008, -2.3], [4.336, 8.672, -2.3], [0.0, 4.336, -2.3], [0.0, 8.672, -2.3], [-4.336, 6.504, -0.766], [-4.336, 10.84, -0.766], [-4.336, 15.176, -0.766], [0.0, 2.168, -0.766], [0.0, 6.504, -0.766], [0.0, 10.84, -0.766], [2.168, 10.84, 0.766], [-2.168, 6.504, 0.766], [-2.168, 10.84, 0.766], [-2.168, 15.176, 0.766], [-6.504, 10.84, 0.766], [2.168, 6.504, 0.766], [-2.168, 4.336, 2.3], [-2.168, 8.672, 2.3], [-2.168, 13.008, 2.3], [-6.504, 8.672, 2.3], [-6.504, 13.008, 2.3], [2.168, 8.672, 2.3], [4.336, 8.672, 3.833], [0.0, 4.336, 3.833], [0.0, 8.672, 3.833], [0.0, 13.008, 3.833], [-4.336, 8.672, 3.833], [-4.336, 13.008, 3.833], [0.0, 2.168, 5.366], [0.0, 6.504, 5.366], [0.0, 10.84, 5.366], [-4.336, 6.504, 5.366], [-4.336, 10.84, 5.366], [-4.336, 15.176, 5.366], [-2.186, 15.121, 6.846], [-6.472, 10.889, 6.891], [2.153, 6.634, 6.872], [2.167, 10.832, 6.943], [-2.138, 6.467, 6.901], [-2.196, 10.8, 6.959], [2.087, 4.463, 8.34], [-6.555, 8.629, 8.315], [-2.262, 13.041, 8.498], [-2.063, 8.582, 8.505], [2.281, 8.702, 8.563], [-2.19, 4.34, 8.508], [-4.394, 5.0, 9.874], [-4.408, 7.736, 9.996], [-4.53, 14.108, 10.134], [0.113, 8.69, 10.18], [0.012, 4.149, 10.03], [-4.17, 16.914, 10.128], [-5.036, 10.943, 11.301], [-1.669, 10.806, 11.5], [0.9, 6.272, 11.764], [0.992, 2.984, 11.971], [-4.714, 4.376, 12.294], [2.395, 10.394, 12.342], [-2.283, 7.94, 12.617], [-7.25, 9.051, 12.323], [-4.661, 8.592, 12.471], [-5.642, 13.364, 12.532], [0.044, 8.808, 12.68], [-1.188, 5.079, 13.103], [-4.648, 15.529, 13.147], [-3.492, 11.16, 13.509], [-3.456, 5.975, 13.559], [-5.933, 6.905, 13.634], [-0.256, 3.023, 14.189], [1.801, 7.937, 14.225], [-0.887, 10.762, 14.192], [-4.021, 13.308, 14.309], [-0.715, 7.494, 14.671], [3.954, 9.039, 14.159], [0.987, 5.67, 14.535], [-6.572, 12.169, 14.465], [-1.599, 13.214, 14.647], [-4.113, 9.197, 14.671], [-2.828, 3.97, 14.931], [1.487, 10.217, 14.856], [-3.383, 15.438, 15.407], [-7.186, 9.177, 15.566], [-4.3, 6.098, 15.742], [-5.438, 10.725, 15.913], [-2.663, 7.805, 15.898], [-0.423, 4.422, 16.121], [-2.381, 10.626, 16.216], [-5.294, 13.476, 16.333], [0.891, 7.843, 16.445], [3.121, 7.143, 16.737], [-2.932, 12.945, 16.663], [-0.007, 10.136, 16.651], [-5.424, 8.019, 16.734], [0.536, 2.311, 16.799], [-2.441, 5.286, 17.093], [-8.118, 8.318, 17.696], [-2.302, 2.549, 17.378], [-5.393, 5.364, 17.666], [-6.582, 12.362, 18.081], [-0.591, 6.564, 17.995], [-3.764, 9.451, 17.813], [1.753, 6.095, 18.421], [-1.275, 8.793, 18.133], [-4.213, 11.769, 18.324], [-3.798, 14.416, 18.542], [2.147, 8.769, 18.734], [-1.029, 11.406, 18.521], [-0.291, 4.209, 18.608], [-3.472, 7.243, 18.681], [-6.247, 10.002, 18.72], [-0.343, 1.601, 18.86], [-3.475, 4.119, 18.875], [-6.257, 7.261, 18.897], [-5.366, 15.7, 20.153], [0.325, 9.876, 19.906], [-2.431, 12.836, 19.802], [-5.59, 13.248, 20.249], [0.106, 7.387, 20.213], [-2.928, 10.03, 20.056], [-2.066, 2.68, 20.2], [-4.732, 5.586, 20.353], [-7.975, 8.695, 20.534], [1.003, 2.746, 20.602], [-1.957, 5.481, 20.334], [-5.163, 8.311, 20.7], [0.58, 5.083, 20.821], [-2.27, 7.881, 20.742], [-5.248, 10.749, 20.893], [2.372, 8.915, 21.453], [-0.492, 11.737, 21.178], [-2.856, 14.88, 21.146], [2.116, 6.277, 22.299], [-0.696, 9.233, 22.018], [-3.385, 12.092, 21.804]]}}], "notes_on_the_results": {"notes": ["in its cell the two crystals have mixed, so the interface isn't abrupt: the barrier there is that of the mixed layer found, and not of the contact's own crystal and face, and the interface energy includes the heat of that reaction, as far as this thin cell and short search let it go", "the search could add or remove atoms at the chemical potentials given, as if from a reservoir, and the interface energy includes what that gained; had the two crystals been their only source, with pure elements left over, the same cells would give 0.92 J/m², or less if those elements reacted in turn", "the calculated gap is 0.2 to 0.4 eV narrower than the measured one"]}, "run_times": ["structure search with the learned potential PET-MAD (206 atoms): 1,711 s on 16 vCPUs (AMD EPYC).", "r²SCAN relaxation in our DFT code (206 atoms): 451 s on 60 vCPUs (AMD EPYC).", "r²SCAN single point in our DFT code (206 atoms): 666 s on 60 vCPUs (AMD EPYC)."]}